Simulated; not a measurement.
{"formula": "Fe5Si", "space_group": "P-3m1", "property": "plasma frequency and Fermi velocity", "method": {"name": "r²SCAN", "program": "The DFT code and BoltzTraP2 26.3.1", "known_error": "In our tests on 28 metals, its plasma frequencies missed the measured ones by 13% in the median and were mostly too high, most of all in the magnets Fe and FeSn, at 1.7 and 2.6 times the measured."}, "notes": ["BoltzTraP2 interpolated the bands from 2206 irreducible k-points. The sums over the Fermi surface are at 300 K, without spin–orbit coupling. The plasma frequency is Drude's, unscreened. All electrons are taken to have one mean free path λ, which isn't calculated. Correlations that make electrons heavier are left out.", "These are the figures of the magnetic order that is given, and can change much with that order.", "The remaining notes are on the crystal's structure and ground state.", "r²SCAN puts the magnetic metals Cr, Fe and Co too low in energy beside many of their compounds, so one that has been made can seem unstable, most of all where that element is among its competing phases.", "r²SCAN can give a metal moments that are too large, or that the real one lacks, and can choose the wrong order."], "structure": {"cell": {"a": 4.006, "c": 4.949}, "sites": [["Fe", "1a", 0, 0, 0], ["Fe", "2d", "1/3", "2/3", 0.1762], ["Fe", "2d", "1/3", "2/3", 0.6751], ["Si", "1b", 0, 0, 0.5]], "relaxed_in": "r²SCAN", "starting_structure": "a calculated one from the Alexandria database"}, "values": {"plasma_frequency_eV": 5.19, "rms_fermi_velocity_1e5_m_per_s": 4.34, "resistivity_times_mean_free_path_1e-16_ohm_m2": 10.3, "lowest_plasma_frequency_eV": 4.19, "highest_plasma_frequency_eV": 5.63, "resistivity_times_mean_free_path_along_best_axis_1e-16_ohm_m2": 9.0, "resistivity_times_mean_free_path_along_worst_axis_1e-16_ohm_m2": 14.5, "spin_polarisation_of_current_percent": 71}, "ground_state": {"method": "r²SCAN", "program": "dft", "energy_above_hull_meV_per_atom": 1, "magnetic_order": "ferromagnetic"}, "notes_on_the_results": {"notes": ["The plasma frequency is 5.63 eV in the ab plane and 4.19 along c, with a root mean square of 5.19.", "The resistivity times λ is 9.00 × 10⁻¹⁶ Ω m² in the ab plane and 14.5 along c, with a harmonic mean of 10.3.", "The mean plasma frequency is 4.80 eV for the majority spin and 1.98 eV for the minority spin, which add in squares. In these sums the two spins have 0.16 and 0.47 states per eV and atom, with root-mean-square velocities of 7.89 and 1.92 × 10⁵ m/s. With one relaxation time, the current's spin polarisation is 71%, in favour of the majority spin."]}, "run_times": {"this_property": ["r²SCAN single point with band energies, 11 runs (6 atoms, 1,152 k-points, spin-polarised): from 7 s (bands at 131 k-points) to 13 s (bands at 551 k-points) on 16 vCPUs (AMD EPYC), summing to 2.0 min.", "BoltzTraP2, band interpolation and Boltzmann transport, 4 runs (6 atoms, 9 bands): from 20 s (131 irreducible k-points) to 43 s (2,206 irreducible k-points) on 4 vCPUs (Intel Xeon), summing to 1.8 min.", "Together these used 39 vCPU-minutes."]}}